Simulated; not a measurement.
{"formula": "AgScCr2O7", "space_group": "C2", "property": "magnetic moments under pressure", "method": {"name": "r²SCAN+U (U = 1 eV on Cr), from cells of slightly less and more volume with the shape and atoms relaxed, at 0 K", "program": "dft", "known_error": "In our tests of r²SCAN on three strongly magnetic metals, the net moment's fall with pressure was within 12% of the measured one in two of them, but three times too small in YFe₂, and in 29 crystals whose d ln m/d ln V was 1 or more, another meta-GGA found no magnetic order in half, and typically differed by a factor of two in the rest."}, "notes": ["The remaining notes are on the crystal's structure and ground state.", "r²SCAN+U can choose the wrong magnetic order, or give one to a crystal that really has none."], "caution": "The crystal's structure or ground state is in some doubt; see the notes after the results.", "values": {"log_moment_slope_with_log_volume": -0.19, "hydrostatic_bulk_modulus_GPa": 95.4}, "structure": {"cell": {"a": 7.08, "b": 8.684, "c": 4.919, "beta": 102.07}, "sites": [["Ag", "2a", 0, 0, 0], ["Sc", "2a", 0, 0.6125, 0], ["Cr", "4c", 0.212, 0.2785, 0.4159], ["O", "2b", 0, 0.2071, 0.5], ["O", "4c", 0.1219, 0.7871, 0.2852], ["O", "4c", 0.1645, 0.444, 0.2475], ["O", "4c", 0.2307, 0.6395, 0.8001]], "relaxed_in": "r²SCAN+U (U = 1 eV on Cr)", "starting_structure": "a calculated one from the Open Quantum Materials Database"}, "ground_state": {"method": "r²SCAN+U", "program": "dft", "energy_above_hull_meV_per_atom": 79, "magnetic_order": "ferromagnetic"}, "notes_on_the_results": {"notes": ["With 2% less and more volume (steps of 0.02 in ln V), and the shape and atoms relaxed, in the same magnetic order, the pressure changes by +1.95 and −1.87 GPa, which is a bulk modulus of 95.4 GPa. Each 1% of volume changes a by 0.33%, b by 0.47% and c by 0.25%, and the angles too.", "The integral of the spin density's size, which is 0.25 μB per atom, changes by +0.35% when squeezed and by −0.42% when stretched, so d ln m/d ln V is −0.19. The net moment doesn't change.", "The remaining notes are on the crystal's structure and ground state.", "The crystal comes out as a metal with its U, which suits insulators: a U favours moments, and an order of charges or orbitals that would open a gap can be missed."]}, "run_times": {"this_property": ["r²SCAN+U relaxation in a fixed cell, 9 runs (11 atoms, 640 k-points, spin-polarised): from 59 s (2 steps) to 2.2 min (7 steps) on 16 vCPUs (AMD EPYC), summing to 14 min."]}}